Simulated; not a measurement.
{"title": "Selective deposition: the packing of a layer of EtI [iodoethane] on bare Cu(111)", "series": [{"series": "Selective deposition: a layer of EtI [iodoethane] on each surface", "what_changes": "the surface"}, {"series": "Selective deposition: a layer of each inhibitor on bare Cu(111)", "what_changes": "the inhibitor"}], "layer": "a layer of C₂H₅ and I from EtI, held by C–Cu bonds", "equation": "EtI → C₂H₅* + I*", "notation": "A star marks what is bound to the surface. The bonds to the face that are named or listed are only those of each molecule's largest fragment.", "method": {"slab": "The slab was cut from the bulk crystal, with 4 atomic layers. The lowest 2 are held at the bulk's places. Its pattern was then repeated in a wider cell. For this record DFT relaxed all but the 54 held atoms of the slab's 108 (Cu₁₀₈), in a periodic cell of 13.08 by 13.08 Å at 120° (1.48 nm²) that is 22.5 Å high.", "dft": "Plane-wave PAW DFT, with a cutoff of 510 eV (around which the plane waves fade out), a 2×2 mesh of k-points shifted from Γ by 0.5 and 0.5 of a step, Gaussian smearing of 0.2 eV and a dipole correction. Each gas is one molecule in a box, at the same cutoff. Structures were converged on r²SCAN+rVV10's own forces, nearly always to 0.04 eV/Å, and to 0.1 unless a doubt says otherwise, by our optimiser, in which a learned potential only chooses the next point. Each energy is then a single point with a search for lower electronic states, magnetic ones included. The values in optB88-vdW, rev-vdW-DF2 and RPBE are such single points on r²SCAN+rVV10's structures, and not those methods' own minima or saddles. RPBE has no dispersion term, so can put a state that dispersion binds, as it does a large adsorbed molecule, far too high.", "form": "Its form is the product of a first reaction on the clean face: scission of its C–I bond. Our rule on r²SCAN+rVV10's rates picked it as the likeliest to last, of the forms that were calculated.", "search": "Molecules were added one at a time, from 501 starts in all, which the potential PET-MAD (PET-MAD-S 1.6, learned from r²SCAN without spin), with D3(BJ) added, relaxed and ranked. The molecules could change their sites, and evenly spaced starts were tried too. The best were also annealed from 450 K with a second learned potential. At each listed coverage DFT took a few steps from the best few of each search, and relaxed the lowest. A lower packing may exist."}, "known_errors": ["This method's transition states missed our check against measurements: r²SCAN+rVV10 put 18 of 19, mostly of small molecules on silicon and metals, lower against the gas than experiments do, and was off by 0.38 eV on average (76% of their mean size, or 3.7 decades in a rate at 250 °C), and rev-vdW-DF2 by 0.30 eV (59%). A second check judged r²SCAN+rVV10's mean errors by pass marks that we fixed beforehand. Its measurements are mostly of small molecules, and its desorptions mostly of weakly bound ones, near 200 K. The 55 free-energy barriers to desorption from metals were 22% off, mostly too high, which passes, but is no better than guessing one value for all (rev-vdW-DF2 was 30% off, mostly too low, and misses). Without Au and Ag r²SCAN+rVV10's error is 32%, which would miss. The 31 on bare oxides and graphite were 18% off, which passes (rev-vdW-DF2 was 29% off, and misses). The 20 prefactors of desorption were 1.5 decades off, mostly too high, which only just passes, but is no better than guessing one value for all. The 16 free-energy barriers to a first reaction on metals were 26% off, mostly too low, which misses (rev-vdW-DF2 was 26% off, mostly too low, and misses). The 14 free-energy barriers to a layer's decomposition on metals were 51% off, mostly too high, which misses, and is no better than guessing one value for all (rev-vdW-DF2 was 50% off, and misses). The worst was four times too high, in a perfect layer that left its fragments no free site, and 3 more layers gave no value. The 10 chances that a precursor reacts at a collision were 4.2 decades off, too high in 8, which misses, and is no better than guessing one value for all (rev-vdW-DF2 was 4.0 decades off, too high in 8, and misses). About half of those references are our estimates from the dose that saturates a face, whereas the calculation is for its best site. The 12 chances that H₂ or CH₄ reacts at a collision with a metal were 1.6 decades off, too high in 12, which passes (rev-vdW-DF2 was 1.0 decades off, too high in 10, and passes). The 43 full layers' densities were 27% off, which misses. On metals the outcome was right for 42 of 43 molecules that react on heating, and 18 of 27 that leave whole, which misses. Another 5 of its slowest cases hadn't ended. No rate was checked for a precursor of Mo, Ru or Hf, on a native oxide, or for any precursor on a layer.", "Of 30 random early layers that were searched again, twice as hard and from another seed, 28 (nine on conductors) were compared in r²SCAN+rVV10, as the other two had since been given another form. The full layer's count changed in 10 (36%), by one molecule in seven and by two in three, so its density is rough. At the same coverage the mean energy of adding moved by 0.05 eV on average (4% of its mean size), either way. The first molecule's moved by over 0.1 eV in five, and by 0.69 eV (32%) at most.", "Every molecule takes one form, that of the first on the clean face, and counts only if it lies about as close to the face as that. Later reactions, such as further bonds to the face or cross-links, are left out, as are the barriers to adding each molecule. The cell holds a whole number of molecules, so the density comes in steps of 0.67 per nm². A real layer has disorder and gaps that so small a cell can't show.", "Energies are electronic ones, extrapolated to no smearing, with no zero-point, thermal or entropy terms and no spin–orbit coupling. They hold for this slab and coverage, and the slab's size wasn't varied for this case.", "These are calculated steps on ideal slabs, and no forecast of whether or where a film grows, even where the methods agree. A rule that we built on such steps called 22 of 50 published cases of selective deposition rightly (44%), where always saying “no selectivity” gets 25."], "coverages": {"about": "An energy of adding is the equation's, for each molecule that was added since the row before, and is negative where that is favourable. Heights are those of each molecule's top atom above the clean face's four highest heavy atoms. The hidden share and the widest opening (a circle's diameter) are of the molecules' van der Waals spheres, seen from straight above. The spacing is the mean distance to the nearest molecule's foot. Charges are Bader's, for each molecule's largest fragment. All but the energies are r²SCAN+rVV10's.", "in_order": [{"molecules": 0, "per_nm2": 0.0, "dipole_e_Å": 0.01, "work_function_eV": 4.94}, {"molecules": 1, "per_nm2": 0.7, "energy_of_adding_eV": {"r²SCAN+rVV10": -1.86, "rev-vdW-DF2": -1.28, "optB88-vdW": -1.25, "RPBE": -0.12}, "bonds_to_the_face": {"C–Cu": {"for_each_molecule": 3.0, "mean_Å": 2.25}}, "heights_Å": [3.8], "spacing_Å": 13.1, "hidden_share": 0.21, "widest_opening_Å": 9.0, "charge_e": -0.32, "dipole_e_Å": 0.3, "work_function_eV": 4.59}, {"molecules": 2, "per_nm2": 1.3, "bonds_to_the_face": {"C–Cu": {"for_each_molecule": 3.0, "mean_Å": 2.25}}, "heights_Å": [3.8, 3.8], "spacing_Å": 5.3, "hidden_share": 0.42, "widest_opening_Å": 5.8, "charge_e": -0.32, "dipole_e_Å": 0.48, "work_function_eV": 4.36}, {"molecules": 3, "per_nm2": 2.0, "bonds_to_the_face": {"C–Cu": {"for_each_molecule": 3.0, "mean_Å": 2.25}}, "heights_Å": [3.8, 3.8, 3.8], "spacing_Å": 5.3, "hidden_share": 0.62, "widest_opening_Å": 5.1, "charge_e": -0.33, "dipole_e_Å": 0.59, "work_function_eV": 4.23}, {"molecules": 4, "per_nm2": 2.7, "is": "the full layer", "bonds_to_the_face": {"C–Cu": {"for_each_molecule": 3.0, "mean_Å": 2.26}}, "heights_Å": [3.8, 3.8, 3.8, 3.8], "spacing_Å": 4.9, "hidden_share": 0.83, "widest_opening_Å": 1.5, "charge_e": -0.33, "dipole_e_Å": 0.64, "work_function_eV": 4.16}, {"molecules": 5, "per_nm2": 3.4, "is": "one more than the full layer", "bonds_to_the_face": {"C–Cu": {"for_each_molecule": 2.2, "mean_Å": 2.21}}, "heights_Å": [3.8, 3.9, 3.9, 3.9, 4.2], "spacing_Å": 3.5, "hidden_share": 0.92, "widest_opening_Å": 1.0, "charge_e": -0.3, "dipole_e_Å": 0.57, "work_function_eV": 4.24}]}, "full_layer": {"criterion": "By our own criterion the layer is full once further molecules would each gain over 0.5 eV less than the first, on average. That is the least limit that we use.", "molecules": 4, "per_nm2": 2.7, "count_by_each_method_among_the_listed_coverages": {"r²SCAN+rVV10": 4, "rev-vdW-DF2": 4, "optB88-vdW": 4, "RPBE": 4}}, "values": [{"quantity": "the energy of adding the first molecule", "eV": {"r²SCAN+rVV10": -1.86, "rev-vdW-DF2": -1.28, "optB88-vdW": -1.25, "RPBE": -0.12}, "agreement": "The slab's 3 methods with dispersion agree on the sign, and span 0.61 eV, or 33% of r²SCAN+rVV10's value. RPBE, without dispersion, has the same sign as r²SCAN+rVV10."}, {"quantity": "the mean energy of adding a molecule, up to the full layer", "eV": {"r²SCAN+rVV10": -1.92, "rev-vdW-DF2": -1.38, "optB88-vdW": -1.38, "RPBE": -0.08}, "agreement": "The slab's 3 methods with dispersion agree on the sign, and span 0.54 eV, or 28% of r²SCAN+rVV10's value. RPBE, without dispersion, has the same sign as r²SCAN+rVV10."}], "notes": ["On a 3×3 mesh of k-points, r²SCAN+rVV10 moves the first molecule's energy by -0.02 eV (1%).", "On a 3×3 mesh of k-points, r²SCAN+rVV10 moves the full layer's mean energy by -0.01 eV (1%)."], "structure": {"about": "The full layer as r²SCAN+rVV10 relaxed it, in Å, without the hydrogens on carbon. The vacuum lies along +z.", "cell_in_the_plane": [[13.08, 0.0], [-6.54, 11.33]], "molecules": ["C 11.34 0.17 14.88; C 10.16 0.03 13.91; I 5.75 7.46 14.37", "C -3.80 9.09 14.89; C -4.39 10.11 13.91; I 5.90 0.00 14.36", "C 2.87 2.84 14.88; C 3.59 3.80 13.92; I 1.49 7.53 14.40", "C -1.48 5.05 14.90; C -2.07 6.09 13.94; I 7.97 3.72 14.40"], "atoms_of_the_face_that_they_are_bonded_to": "Cu -1.48 5.07 12.20; Cu 2.89 4.98 12.16; Cu 2.89 2.54 12.21; Cu 5.05 3.73 12.15; Cu 7.26 5.02 12.14; Cu -5.81 10.09 12.15; Cu 2.88 0.00 12.15; Cu 5.06 1.23 12.12; Cu 7.25 2.48 12.13; Cu 9.46 3.74 12.15; Cu -3.68 8.88 12.19; Cu -1.45 10.02 12.14; Cu 7.29 -0.02 12.10; Cu 9.49 1.24 12.16; Cu -3.61 6.29 12.14; Cu -1.47 7.52 12.14; Cu 0.73 8.80 12.14; Cu 2.95 10.07 12.16; Cu 11.61 0.01 12.21; Cu 0.74 6.25 12.15; Cu 2.93 7.54 12.13; Cu 5.11 8.81 12.13; Cu 5.08 6.26 12.10; Cu 7.29 7.52 12.15"}, "run_times": ["search for a layer's packing with the learned potential PET-MAD and D3(BJ), 6 runs (116 to 156 atoms): 342 to 958 s each on 32 vCPUs (AMD EPYC).", "r²SCAN+rVV10 relaxation, with the learned potential PET-MAD choosing the steps, 3 runs (108 to 132 atoms): 70 to 141 s each on 16 vCPUs (AMD EPYC, Intel Xeon).", "r²SCAN+rVV10 single point, with a search for lower electronic states, 8 runs (108 to 148 atoms): 815 to 1,079 s each on 16 vCPUs (AMD EPYC, Intel Xeon).", "anneals by molecular dynamics, and relaxations with a learned potential, and not DFT, 5 runs (116 to 148 atoms): 139 to 166 s each on one shared H100.", "r²SCAN+rVV10 start of a relaxation, with the learned potential PET-MAD choosing the steps, 25 runs (116 to 148 atoms): 93 to 334 s each on 16 vCPUs (AMD EPYC, Intel Xeon).", "r²SCAN+rVV10 relaxation of a molecule in the DFT code, with the learned potential PET-MAD choosing the steps (8 atoms): 34 s on 8 vCPUs (AMD EPYC).", "r²SCAN+rVV10 single point of a molecule in the DFT code, with a search for lower electronic states (8 atoms): 34 s on 8 vCPUs (AMD EPYC).", "search for a layer's weakest molecule with the learned potential PET-MAD and D3(BJ) (140 atoms): 36 s on 16 vCPUs (AMD EPYC).", "rev-vdW-DF2 single point, with a search for lower electronic states, 7 runs (108 to 148 atoms): 464 to 774 s each on 16 vCPUs (AMD EPYC, Intel Xeon).", "optB88-vdW single point, with a search for lower electronic states, 7 runs (108 to 148 atoms): 463 to 659 s each on 16 vCPUs (AMD EPYC, Intel Xeon).", "RPBE single point, with a search for lower electronic states, 7 runs (108 to 148 atoms): 458 to 750 s each on 16 vCPUs (AMD EPYC, Intel Xeon).", "rev-vdW-DF2 single point of a molecule in the DFT code, with a search for lower electronic states (8 atoms): 21 s on 8 vCPUs (AMD EPYC).", "optB88-vdW single point of a molecule in the DFT code, with a search for lower electronic states (8 atoms): 20 s on 8 vCPUs (AMD EPYC).", "RPBE single point of a molecule in the DFT code, with a search for lower electronic states (8 atoms): 12 s on 8 vCPUs (AMD EPYC).", "r²SCAN+rVV10 single point, with a search for lower electronic states, 3 runs (108 to 140 atoms): 748 to 1,256 s each on 32 vCPUs (AMD EPYC, Intel Xeon)."]}